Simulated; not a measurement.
{"formula": "Cd3(BO3)2", "space_group": "Pnnm", "property": "Seebeck coefficient against doping and temperature", "of": {"carriers": "holes"}, "method": {"name": "Boltzmann equation at a constant relaxation time, on r²SCAN's bands with spin–orbit coupling", "program": "The DFT code and BoltzTraP2 26.3.1", "known_error": "In our only tests with gaps over 1 eV in r²SCAN, on three oxides and TiCoSb, whose gaps reach 2.2 eV, it fell short of all 14 measured coefficients, typically by a third. Our checks add no k-points between the lines that a note describes, so a value can occasionally be off by several times what they show, above all where many bands cross near an edge, as in a supercell."}, "notes": ["Each mass is that of one parabolic band with as many holes and the same conductivity or Seebeck coefficient.", "The values without an axis are for grains of all orientations side by side.", "While one sign of carrier conducts, the coefficient depends on how the relaxation time changes with energy, and not on its length. The second set of values has scattering in proportion to the density of states, which in doped crystals missed measurements by more, nearly always falling short, and sometimes had the wrong sign.", "Doping only moves the Fermi level in the static crystal's bands, which is crude at 10²¹ per cm³. Phonon drag and polarons are left out, and whether the crystal can be so doped or so heated isn't calculated.", "The remaining notes are on the crystal's structure and ground state.", "The gap of an oxide of Zn, Cd, In or tetravalent Sn in r²SCAN is often half the real one."], "caution": "Some of these results are doubtful; see the notes after them.", "structure": {"cell": {"a": 4.789, "b": 5.994, "c": 9.033}, "sites": [["Cd", "2a", 0, 0, 0], ["Cd", "4f", 0, 0.5, 0.1886], ["B", "4g", 0.4655, 0.2594, 0], ["O", "4g", 0.2576, 0.6803, 0], ["O", "8h", 0.1793, 0.7179, 0.3692]], "relaxed_in": "r²SCAN", "starting_structure": "a measured one from the Crystallography Open Database"}, "values": {"net_doping_per_cm3": [1e+18, 1e+19, 1e+20, 1e+21], "seebeck_coefficient_microvolt_per_K": {"300 K": [566, 369, 182, 59], "600 K": [667, 469, 276, 121], "900 K": [736, 538, 343, 169]}, "seebeck_coefficient_with_scattering_by_density_of_states_microvolt_per_K": {"300 K": [514, 318, 135, 6], "600 K": [600, 402, 208, 39], "900 K": [656, 458, 262, 82]}, "seebeck_coefficient_by_axis_microvolt_per_K": {"a": {"300 K": [565, 368, 182, 54], "600 K": [681, 484, 293, 163], "900 K": [793, 595, 402, 243]}, "b": {"300 K": [null, null, 179, 56], "600 K": [663, 465, 272, 119], "900 K": [733, 534, 339, 166]}, "c": {"300 K": [567, 370, 184, 60], "600 K": [665, 467, 274, 111], "900 K": [723, 524, 328, 146]}}, "conductivity_over_relaxation_time_1e18_per_ohm_m_s": {"300 K": [0.019, 0.19, 1.8, 14], "600 K": [0.016, 0.16, 1.5, 12], "900 K": [0.013, 0.13, 1.2, 10]}, "conductivity_over_relaxation_time_by_axis_1e18_per_ohm_m_s": {"a": {"300 K": [0.0077, 0.077, 0.75, 5.9], "600 K": [0.0068, 0.068, 0.66, 5.7], "900 K": [0.0063, 0.063, 0.63, 6.0]}, "b": {"300 K": [null, null, 1.2, 9.3], "600 K": [0.011, 0.11, 1.0, 8.1], "900 K": [0.0083, 0.083, 0.81, 6.8]}, "c": {"300 K": [0.035, 0.35, 3.4, 28], "600 K": [0.03, 0.3, 2.9, 24], "900 K": [0.023, 0.23, 2.3, 18]}}, "fermi_level_below_the_valence_band_top_eV": {"300 K": [-0.11, -0.04, 0.03, 0.18], "600 K": [-0.27, -0.15, -0.03, 0.14], "900 K": [-0.47, -0.29, -0.11, 0.1]}, "conductivity_mass_in_electron_masses": {"300 K": [1.5, 1.5, 1.6, 1.9], "600 K": [1.8, 1.8, 1.8, 2.3], "900 K": [2.2, 2.2, 2.3, 2.7]}, "seebeck_mass_in_electron_masses": {"300 K": [1.8, 1.8, 1.8, 2.0], "600 K": [1.9, 1.9, 1.9, 2.3], "900 K": [2.2, 2.2, 2.2, 2.4]}, "highest_power_factor_over_relaxation_time_1e10_W_per_m_K2_s": {"300 K": 6.4, "600 K": 18, "900 K": 30}, "doping_at_that_power_factor_per_cm3": {"300 K": 2e+20, "600 K": 1e+21, "900 K": 1e+21}, "seebeck_coefficient_at_that_power_factor_microvolt_per_K": {"300 K": 137, "600 K": 121, "900 K": 169}, "gap_of_these_bands_eV": 2.11}, "ground_state": {"method": "r²SCAN", "program": "dft", "energy_above_hull_meV_per_atom": 0, "magnetic_order": "none"}, "notes_on_the_results": {"notes": ["The bands have a gap of 2.11 eV, against a gap of 2.11 eV without spin–orbit coupling.", "Within 0.3 eV of their top, the valence bands have maxima at Γ (one valley) and at the zone-boundary point k = (0.5, 0, 0) (one valley, 0.25 eV lower). Here k is in the reciprocal axes of the conventional cell. Valleys with a barrier of under 15 meV between them count as one. Where two bands cross, the interpolation can make the crossing look like a valley.", "The sums count the calculated bands' states within 1.2 eV of the band edges, with BoltzTraP2's limit on the Fermi function's argument (fd._FD_XMAX) set to 60. For the second set, our script finds the mean squared velocity at each energy in bins of 0.005 meV, on up to eight randomly shifted k-meshes.", "BoltzTraP2 interpolated the bands from 365 k-points that symmetry leaves distinct, and misses further points near the edges by about 1 meV. The crystal's lattice planes lie up to 9.0 Å apart, so each k-point near a band edge was put on a line of 12 across the zone, at right angles to those planes. As a check, the sums were repeated with lines of half as many, and with a Fourier series that is smoother from one line to the next, each time with other random shifts. That changes the given tables of Seebeck coefficients and conductivities by 4% or less, with a coefficient's size taken as at least 86 μV/K and at most 500. Any that it changes by over 5%, or doesn't give, is null, as is an axis's coefficient wherever its conductivity is. So is any mass or power factor that rests on one, or itself changes by over 10%, or whose best doping isn't settled.", "The highest power factor is sought among the dopings of 10¹⁷ to 10²¹ per cm³ that give the coefficient the carriers' own sign, and leave the Fermi level within 0.5 eV of the gap. At 600 and 900 K it is still rising at one of those limits."]}, "run_times": {"this_property": ["r²SCAN+SOC single point with band energies, 3 runs (22 atoms, 36 k-points): from 27 s (bands at 29 k-points) to 55 s (bands at 74 k-points) on 16 vCPUs (Intel Xeon), summing to 2.1 min.", "r²SCAN+SOC single point with band energies, 2 runs (22 atoms, 36 k-points, bands at 128 k-points): 1.9 to 4.4 min each on 16 vCPUs (Intel Xeon).", "BoltzTraP2, band interpolation and Boltzmann transport, 3 runs (22 atoms, 10 bands): from 7 s (238 irreducible k-points) to 10 s (365 irreducible k-points) on 4 vCPUs (AMD EPYC), summing to 24 s.", "BoltzTraP2, band interpolation and search for valleys (22 atoms, 10 bands, 115 irreducible k-points): 2 s on 4 vCPUs (Intel Xeon).", "Together these used 2.3 vCPU-hours."]}}